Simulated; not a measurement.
{"formula": "C14H12O4", "space_group": "P-1", "property": "band gap", "method": {"name": "HSE06, without phonons or spin–orbit coupling, but for the values that name the coupling", "program": "dft", "known_error": ""}, "notes": ["Coordinates of k are in the reciprocal axes of the conventional cell."], "structure": {"cell": {"a": 5.654, "b": 9.14, "c": 10.836, "alpha": 97.67, "beta": 94.01, "gamma": 102.13}, "sites": [["C", "2i", 0.0344, 0.1486, 0.2817], ["C", "2i", 0.0684, 0.9625, 0.8188], ["C", "2i", 0.1023, 0.8218, 0.6198], ["C", "2i", 0.2222, 0.4782, 0.1384], ["C", "2i", 0.2802, 0.5702, 0.2525], ["C", "2i", 0.29, 0.2817, 0.9754], ["C", "2i", 0.3074, 0.0458, 0.8234], ["C", "2i", 0.3379, 0.9056, 0.6204], ["C", "2i", 0.3658, 0.3767, 0.0976], ["C", "2i", 0.3732, 0.5402, 0.7086], ["C", "2i", 0.424, 0.1584, 0.9363], ["C", "2i", 0.4381, 0.0164, 0.7221], ["C", "2i", 0.431, 0.6315, 0.8243], ["C", "2i", 0.485, 0.5617, 0.3309], ["H", "2i", 0.0406, 0.0149, 0.1052], ["H", "2i", 0.0305, 0.6831, 0.2285], ["H", "2i", 0.0936, 0.7038, 0.4537], ["H", "2i", 0.0624, 0.4838, 0.0801], ["H", "2i", 0.2193, 0.2132, 0.2842], ["H", "2i", 0.2188, 0.5481, 0.6468], ["H", "2i", 0.3051, 0.34, 0.5208], ["H", "2i", 0.3172, 0.7097, 0.8516], ["H", "2i", 0.4435, 0.8814, 0.5435], ["H", "2i", 0.3897, 0.7871, 0.0777], ["H", "2i", 0.3772, 0.9197, 0.2777], ["H", "2i", 0.444, 0.1016, 0.0182], ["O", "2i", 0.0017, 0.2945, 0.4739], ["O", "2i", 0.1167, 0.2994, 0.908], ["O", "2i", 0.1497, 0.6722, 0.2956], ["O", "2i", 0.4717, 0.3471, 0.5588]], "relaxed_in": "r²SCAN+rVV10", "starting_structure": "a measured one from the Crystallography Open Database"}, "values": {"band_gap_eV": 3.44, "gap_type": "direct", "valence_top_at": "zone-boundary point k = (0.5, 0, −0.5)", "conduction_bottom_at": "zone-boundary point k = (0.5, 0, −0.5)", "least_direct_gap_eV": 3.44, "band_gap_with_spin_orbit_eV": 3.44}, "ground_state": {"method": "r²SCAN+rVV10", "program": "dft", "energy_above_hull_meV_per_atom": 194, "band_gap_eV": 2.65, "magnetic_order": "none"}, "notes_on_the_results": {"notes": ["The valence bands are as high at the zone-boundary point k = (−0.5, 0.5, 0.5), to within 0.01 eV.", "Spin–orbit coupling doesn't change the gap in r²SCAN on this structure, and so is taken not to change HSE06's.", "The remaining notes are on the crystal's structure and ground state.", "Its volume ends 6% smaller than in the measured structure from which it began. The calculation leaves out thermal and zero-point expansion."]}, "run_times": {"this_property": ["HSE06 single point with band energies (60 atoms, 20 k-points, bands at 8 k-points): 38 s on 32 vCPUs (Intel Xeon).", "r²SCAN single point, 2 runs (60 atoms): 6 s (20 k-points) and 13 s (84 k-points) on 16 vCPUs (AMD EPYC).", "r²SCAN single point with band energies, 3 runs (60 atoms, 20 k-points): from 10 s (bands at 30 k-points) to 42 s (bands at 84 k-points) on 16 vCPUs, summing to 68 s.", "r²SCAN+SOC single point with band energies (60 atoms, 20 k-points, with a search for the band edges over many further k-points): 16 s on 16 vCPUs (AMD EPYC).", "Together these used 48 vCPU-minutes.", "Of these, the runs added for a study of the band edges with spin–orbit coupling (methods run: r²SCAN, r²SCAN+SOC) used 27 vCPU-minutes.", "A calculation may also rest on runs that weren't added for it."]}}